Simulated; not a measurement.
{"formula": "Rb2Pd(NO2)2Cl2", "space_group": "Cmce", "property": "Seebeck coefficient against doping and temperature", "of": {"carriers": "electrons"}, "method": {"name": "Boltzmann equation at a constant relaxation time, on HSE06's bands with spin–orbit coupling, as our own script fitted them to its levels and r²SCAN's", "program": "The DFT code and BoltzTraP2 26.3.1", "known_error": "In our only tests with gaps over 1 eV in r²SCAN, on three oxides and TiCoSb, whose gaps reach 2.2 eV, it fell short of all 14 measured coefficients, typically by a third."}, "notes": ["BoltzTraP2 interpolated the bands from 224 k-points that symmetry leaves distinct, and misses further points near the edges by about 4 meV.", "Each mass is that of one parabolic band with as many electrons and the same conductivity or Seebeck coefficient.", "The values without an axis are for grains of all orientations side by side.", "While one sign of carrier conducts, the coefficient depends on how the relaxation time changes with energy, and not on its length. The second set of values has scattering in proportion to the density of states, which in doped crystals missed measurements by more, nearly always falling short, and sometimes had the wrong sign.", "The highest power factor is sought among the dopings of 10¹⁷ to 10²¹ per cm³ that give the coefficient the carriers' own sign, and leave the Fermi level within 0.5 eV of the gap.", "Doping only moves the Fermi level in the static crystal's bands, which is crude at 10²¹ per cm³. Phonon drag and polarons are left out, and whether the crystal can be so doped or so heated isn't calculated.", "The remaining notes are on the crystal's structure and ground state.", "In our tests on compounds of Rh, Ir, Pd, Pt or Au with oxygen or a halogen, the gap in r²SCAN was typically 30 to 50% narrower than HSE06's, which may itself be too wide."], "values": {"net_doping_per_cm3": [1e+18, 1e+19, 1e+20, 1e+21], "seebeck_coefficient_microvolt_per_K": {"300 K": [-711, -513, -315, -117], "600 K": [-759, -561, -362, -160], "900 K": [-783, -584, -385, -184]}, "seebeck_coefficient_with_scattering_by_density_of_states_microvolt_per_K": {"300 K": [-697, -499, -302, -108], "600 K": [-752, -554, -356, -156], "900 K": [-775, -576, -377, -175]}, "seebeck_coefficient_by_axis_microvolt_per_K": {"a": {"300 K": [-692, -494, -296, -90], "600 K": [-742, -543, -345, -148], "900 K": [-786, -588, -390, -198]}, "b": {"300 K": [-716, -518, -320, -123], "600 K": [-763, -564, -365, -163], "900 K": [-782, -583, -384, -181]}, "c": {"300 K": [-718, -520, -322, -128], "600 K": [-765, -567, -368, -164], "900 K": [-782, -583, -384, -180]}}, "conductivity_over_relaxation_time_1e18_per_ohm_m_s": {"300 K": [0.012, 0.12, 1.2, 12], "600 K": [0.011, 0.11, 1.1, 11], "900 K": [0.0099, 0.099, 0.98, 9.3]}, "conductivity_over_relaxation_time_by_axis_1e18_per_ohm_m_s": {"a": {"300 K": [0.0095, 0.095, 0.94, 8.4], "600 K": [0.0074, 0.074, 0.73, 6.4], "900 K": [0.0062, 0.062, 0.62, 5.7]}, "b": {"300 K": [0.013, 0.13, 1.3, 14], "600 K": [0.013, 0.13, 1.3, 12], "900 K": [0.011, 0.11, 1.1, 10]}, "c": {"300 K": [0.014, 0.14, 1.4, 15], "600 K": [0.014, 0.14, 1.4, 14], "900 K": [0.012, 0.12, 1.2, 12]}}, "fermi_level_above_the_conduction_band_bottom_eV": {"300 K": [-0.16, -0.1, -0.04, 0.05], "600 K": [-0.36, -0.24, -0.12, 0.03], "900 K": [-0.57, -0.39, -0.21, -0.01]}, "conductivity_mass_in_electron_masses": {"300 K": [2.3, 2.3, 2.3, 2.3], "600 K": [2.5, 2.5, 2.5, 2.6], "900 K": [2.8, 2.8, 2.9, 3.0]}, "seebeck_mass_in_electron_masses": {"300 K": [5.4, 5.4, 5.3, 4.4], "600 K": [3.9, 3.9, 3.9, 3.4], "900 K": [3.1, 3.1, 3.1, 2.8]}, "highest_power_factor_over_relaxation_time_1e10_W_per_m_K2_s": {"300 K": 19, "600 K": 29, "900 K": 31}, "doping_at_that_power_factor_per_cm3": {"300 K": 5e+20, "600 K": 8e+20, "900 K": 9e+20}, "seebeck_coefficient_at_that_power_factor_microvolt_per_K": {"300 K": -170, "600 K": -184, "900 K": -191}, "gap_of_these_bands_eV": 3.2}, "structure": {"cell": {"a": 15.186, "b": 7.646, "c": 7.745}, "sites": [["Rb", "8d", 0.3632, 0, 0], ["Pd", "4a", 0, 0, 0], ["N", "8d", 0.1332, 0, 0], ["Cl", "8f", 0, 0.2146, 0.2151], ["O", "16g", 0.1741, 0.104, 0.9075]], "relaxed_in": "r²SCAN", "starting_structure": "a measured one from the Crystallography Open Database"}, "ground_state": {"method": "r²SCAN", "program": "dft", "energy_above_hull_meV_per_atom": 48, "magnetic_order": "none"}, "notes_on_the_results": {"notes": ["The bands are r²SCAN's, corrected by a fit to HSE06's own levels at 62 k-points. Near the edges the fit misses a point that is left out of it by about 22 meV, on average.", "The bands have a gap of 3.20 eV, against a gap of 1.96 eV in r²SCAN with spin–orbit coupling.", "Within 0.3 eV of their bottom, the conduction bands have minima at a point near k = (0.02, 0.32, 0) (one valley), at the zone-boundary point k = (1, 0, 0.5) (one valley, 0.12 eV higher) and at a point near k = (0.23, 0.57, 0) (2 valleys, 0.30 eV higher). Here k is in the reciprocal axes of the conventional cell. Near the conduction band's bottom the fit misses one of HSE06's own levels by 123 meV, so a valley there may be only the fit's, and the electrons' masses and coefficients may be well off. Valleys with a barrier of under 15 meV between them count as one."]}, "run_times": {"this_property": ["r²SCAN+SOC single point with band energies, 7 runs (22 atoms, 3×3×3 k-mesh): from 21 s (bands at 8 k-points) to 97 s (bands at 82 k-points) on 16 vCPUs, summing to 5.5 min.", "Gaussian-process model of a hybrid's correction to the bands, 5 runs: 1 to 3 s each on 4 vCPUs (Intel Xeon), summing to 9 s.", "HSE06+SOC single point with band energies, 9 runs (22 atoms, 3×3×3 k-mesh, bands at 6 k-points, light settings): 1.9 to 4.0 min each on 16 vCPUs (AMD EPYC), summing to 25 min.", "BoltzTraP2, band interpolation and Boltzmann transport (22 atoms, 12 bands, 224 irreducible k-points): 4 s on 4 vCPUs (Intel Xeon).", "BoltzTraP2, band interpolation and search for valleys (22 atoms, 12 bands, 224 irreducible k-points): 2 s on 4 vCPUs (Intel Xeon).", "Together these used 8.2 vCPU-hours."]}}